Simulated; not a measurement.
{"material": "amorphous Si₅₃B₄₇ oxynitride with 46% N", "nominal_atomic_percent": {"B": 19.3, "N": 27.11, "O": 31.82, "Si": 21.77}, "how_its_cells_were_made": "The learned potential PET-MAD-S 1.6 cooled 6 melts of about 101 atoms (starting temperature 3700 to 4500 K) at 100 to 120 K/ps, with its pressure corrected to DFT's, to 45% of their starting temperature, and then to 300 K in a few ps. VASP, in r²SCAN+rVV10 without spin, then relaxed each glass's atoms and volume at 0 K. Springs kept the hot anions from pairing. So fast a quench leaves more disorder than a real glass has, and the composition may really crystallise or unmix.", "caution": "Some of these results are doubtful; see the notes after them.", "cell": "Number 1 of 6. One cell's values scatter about the glass's.", "atoms_in_the_cell": {"B": 19, "N": 27, "O": 32, "Si": 22}, "structure": {"method": "A learned potential's quench, last relaxed in r²SCAN+rVV10 by our DFT code.", "cubic_cell_side_angstrom": 10.515, "positions_angstrom": {"B": [[0.96, 8.41, 3.88], [3.32, 0.72, 1.14], [8.64, 2.31, 4.73], [3.65, 5.06, 8.26], [1.57, 1.15, 8.34], [7.71, 4.03, 7.93], [9.8, 0.57, 8.61], [4.59, 9.62, 10.23], [6.86, 9.27, 3.7], [3.0, 10.04, 7.02], [5.53, 3.73, 6.77], [0.95, 9.39, 8.44], [1.77, 2.82, 1.47], [1.86, 4.7, 10.02], [8.29, 2.4, 0.77], [9.53, 2.58, 8.99], [9.87, 5.59, 4.97], [7.24, 9.49, 6.12], [0.28, 2.03, 3.48]], "N": [[10.04, 8.22, 3.76], [3.57, 6.47, 8.26], [5.25, 7.71, 2.04], [1.21, 5.97, 9.92], [4.5, 4.0, 7.74], [2.48, 1.65, 1.26], [0.57, 2.84, 2.32], [1.75, 10.35, 7.74], [5.19, 4.02, 5.35], [4.37, 8.23, 10.0], [7.72, 9.41, 10.21], [6.79, 3.06, 7.31], [0.57, 5.22, 4.77], [6.31, 9.55, 5.04], [4.17, 10.17, 0.98], [7.04, 10.38, 7.3], [6.57, 10.04, 2.49], [8.29, 3.32, 1.83], [10.24, 8.13, 0.73], [7.46, 7.96, 3.56], [3.41, 0.32, 5.89], [10.08, 9.7, 8.83], [6.26, 7.94, 8.15], [9.88, 5.49, 1.44], [2.09, 4.11, 0.83], [0.22, 1.64, 8.58], [2.41, 4.36, 8.71]], "O": [[6.87, 5.42, 2.82], [3.58, 4.98, 3.2], [8.39, 8.73, 5.98], [4.09, 5.71, 0.73], [1.52, 8.26, 8.87], [8.56, 1.35, 8.59], [5.69, 1.42, 5.0], [6.39, 6.42, 10.33], [5.83, 3.02, 2.87], [1.08, 6.55, 7.06], [4.2, 9.9, 3.61], [7.24, 5.32, 8.06], [9.01, 3.7, 8.31], [1.84, 6.61, 1.9], [9.18, 10.22, 1.87], [5.35, 10.35, 9.35], [1.17, 1.46, 4.37], [9.48, 1.83, 3.8], [7.91, 3.46, 4.47], [8.73, 7.23, 9.11], [3.54, 2.29, 4.02], [1.76, 7.79, 4.78], [2.37, 2.78, 6.35], [5.27, 6.59, 4.49], [9.41, 2.71, 10.46], [2.78, 1.73, 8.66], [3.84, 8.98, 7.33], [7.47, 1.34, 0.63], [3.09, 5.74, 5.66], [8.74, 6.2, 5.21], [8.54, 1.59, 5.89], [1.27, 9.27, 2.8]], "Si": [[3.02, 3.08, 7.83], [9.24, 8.58, 9.89], [10.23, 9.01, 2.2], [4.96, 9.41, 2.28], [6.23, 6.85, 3.2], [6.68, 9.55, 8.77], [9.89, 3.9, 1.6], [7.69, 10.34, 1.19], [5.08, 2.71, 4.26], [2.88, 5.35, 1.76], [5.02, 7.0, 0.5], [4.87, 10.5, 4.98], [4.25, 5.34, 4.67], [2.55, 1.69, 5.16], [0.49, 6.54, 0.88], [1.81, 6.71, 8.51], [8.7, 7.78, 4.68], [7.57, 1.51, 7.18], [7.2, 6.69, 8.92], [7.23, 3.85, 3.0], [1.59, 6.32, 5.54], [4.51, 7.87, 8.31]]}}, "density": {"method": "The volume that VASP's r²SCAN+rVV10 gave after the learned potential's quench.", "known_error": "It was 4% from the measured density (root mean square) in 45 oxide glasses and dense films.", "g_per_cm3": 2.45}, "thermal_conductivity": {"method": "Calculated by the harmonic theory of Allen and Feldman, in r²SCAN+rVV10 without spin, by our plane-wave PAW DFT code. That relaxed the cell's atoms again at its volume, to 0.003 eV/Å, and found its force constants by perturbation theory, at 500 eV and Γ. They were interpolated to 4×4×4 wavevectors, with the long-ranged forces of the Born charges. A mode's diffusivity sums its couplings to the others by the heat flux, and we gave that sum's delta function a Gaussian's standard deviation of 2 meV, which is four spacings of the lower half of the modes. The modes have Bose–Einstein statistics, and the structure is frozen at every temperature. Anharmonicity, the long free paths of sound waves, any electrons' heat and a film's interfaces are left out.", "known_error": "It usually reads low, and it failed its check on films. For about 55 bulk oxide glasses at room temperature, it gave a median 0.8 of the measured value, and 0.65 to 1.1 for eight in ten. About a quarter of those were measured as diffusivities, which we multiplied by our own heat capacities. For 19 oxide and nitride films the median was 0.8 too, but that range was 0.5 to 1.6, and it predicted the changes between one laboratory's films no better than assuming none. In–Zn and In–Ga–Zn oxides read 0.45 to 0.75, and no oxide of Hf or Zr could be checked. Other temperatures are nearly unchecked, and the cold values can be much lower still, as Si₃N₄'s was at 100 K.", "at_300_k_w_per_m_k": 1.0, "along_x_y_and_z_at_300_k_w_per_m_k": [0.973, 1.03, 1.01], "by_temperature_w_per_m_k": {"100 K": 0.399, "150 K": 0.609, "200 K": 0.774, "250 K": 0.902, "300 K": 1.0, "400 K": 1.15, "500 K": 1.24, "600 K": 1.31}}, "dielectric_response": {"method": "Perturbation theory in r²SCAN+rVV10 by our DFT code, on a shifted 2×2×2 mesh, with the ions' part from the harmonic modes at Γ. One soft mode can dominate that part in a cell.", "known_error": "These weren't themselves checked against measurements. In 356 oxide cells both constants were a median 2% above those of a method in VASP, whose static constant erred by about 25% against measured oxides. That one was 1.6 to 1.8 times too high for five of nine films with much La or Zr, and only 0.4 to 0.6 of the four highest measured constants, those of Nb₂O₅, SrTa₂O₆, LaLuO₃ and a bismuth borate.", "electronic_dielectric_constant": 2.92, "static_dielectric_constant": 5.4, "mean_born_charges_e": {"B": 2.12, "N": -2.06, "O": -1.76, "Si": 3.25}}, "notes_on_the_results": {"caution": ["In this cell, as last relaxed in r²SCAN+rVV10 by our DFT code, boron has only two neighbours within 2 Å at 2 of 19 sites. The learned potential's fast quench often leaves such atoms, which a real glass needn't have. In r²SCAN+rVV10, cells with them typically have a harmonic mode at 1,800 to 2,100 cm⁻¹, which cells without them lack."]}, "run_times": ["r²SCAN+rVV10 relaxation, perturbation theory with a field and Allen–Feldman sums in our DFT code (100 atoms): 331 s on 16 vCPUs (AMD EPYC)."]}